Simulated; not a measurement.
{"formula": "Cu2HgSnTe4", "space_group": "I-42m", "property": "vacancy", "of": {"defect": "Te vacancy", "ends_as": "Hg on Te's site beside a vacancy of Hg", "charge": 0}, "method": {"name": "r²SCAN+rVV10 supercell, relaxed in a fixed cell", "program": "dft", "known_error": "In 25 pure metals the vacancy's energy was 0.3 eV from the measured one on average and up to 1.1 eV off; no alloy or metallic compound was checked, and of magnetic compounds only two oxides, whose O vacancies were 0.3 and 0.9 eV too high."}, "notes": ["It is in a supercell of 48 atoms that repeats every 11.6 Å.", "In the compound the chemical potential of Te is at most its element's, and wherever it is lower, the vacancy costs less by as much.", "The values leave out spin–orbit coupling.", "The remaining notes are on the crystal's structure and ground state.", "r²SCAN+rVV10 puts Cu's and Ag's filled d levels too high, so such a compound's gap is typically 0.6 to 1.1 eV too narrow, and can close."], "caution": "Some of these results are doubtful; see the notes after them.", "values": {"formation_energy_with_its_atom_put_in_its_element_eV": 1.63, "the_same_with_no_atom_moved_eV": 2.79, "element_as": "trigonal Te (space group P3_121)", "change_of_net_moment_muB": 0.0}, "structure": {"cell": {"a": 6.22, "c": 12.295}, "sites": [["Cu", "4d", 0, 0.5, 0.25], ["Hg", "2a", 0, 0, 0], ["Sn", "2b", 0, 0, 0.5], ["Te", "8i", 0.2476, 0.2476, 0.3574]], "relaxed_in": "r²SCAN+rVV10", "starting_structure": "a calculated one from the Materials Project"}, "ground_state": {"method": "r²SCAN+rVV10", "program": "dft", "energy_above_hull_meV_per_atom": 2, "magnetic_order": "none"}, "notes_on_the_results": {"notes": ["Relaxing moves the nearest atoms: 2 Cu by 0.35 Å outwards on average; 1 Sn by 0.35 Å inwards; 1 Hg by 2.21 Å inwards. That counts only the distance from the site, and the whole move is up to 2.87 Å. One Hg atom moves into the empty site and leaves its own, so the defect is an antisite beside a vacancy of Hg. The distances that shorten by 0.4 Å or more, to under 3.6 Å, are 2 Cu–Hg from 4.37 to 2.71 Å and 1 Hg–Sn from 4.40 to 3.06 Å.", "The defect shifts the Fermi level of so small a cell, so the energy can lie 0.5 eV above a lone defect's.", "A learned potential (PET-OMat) gave DFT its first guess. It also pushed the atoms around this vacancy to look for other minima, and the lowest that it reached in that way led DFT to the form that counts. Such a search can miss a still lower one. Also relaxed: the same site from the undistorted crystal, 0.04 eV higher (its largest move is Sn's 0.69 Å); the same site from its first guess, 0.08 eV higher (its largest move is Hg's 0.90 Å and its shortest new contact is Hg–Sn at 2.98 Å)."]}, "run_times": {"this_property": ["The learned potential PET-OMat, relaxations of a supercell with a vacancy (47 atoms, 1 defect position): 46 s on 16 vCPUs (AMD EPYC).", "r²SCAN+rVV10 relaxation in a fixed cell, 4 runs (12 k-points): from 1.7 min (47 atoms, 7 steps) to 2.0 min (47 atoms, 6 steps) on 16 vCPUs (AMD EPYC), summing to 7.6 min.", "r²SCAN+rVV10 single point, 11 runs: from 59 s (8 atoms, 720 k-points) to 6.5 min (47 atoms, 120 k-points) on 16 vCPUs (AMD EPYC), summing to 30 min.", "r²SCAN+rVV10 single point (8 atoms, 72 k-points): 27 s on 4 vCPUs (AMD EPYC).", "Together these used 10 vCPU-hours.", "Its runs, timed or not, include those on the perfect crystal, but not any shared ones behind its element's energy."]}}